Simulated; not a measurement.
{"formula": "CaGa2As2", "space_group": "R-3m", "property": "refractive index and optical absorption", "method": {"name": "r²SCAN by independent particles, moved to HSE06's gap, without excitons, local fields, phonons or spin–orbit coupling", "program": "dft", "known_error": "In our tests on 54 crystals with direct gaps over 1.2 eV, it missed the refractive index measured below the gap by 3% on average, while Abbe numbers were about a quarter too high, and absorption near the edge was often only half the measured."}, "notes": ["Coordinates of k are in the reciprocal axes of the conventional cell."], "caution": "Some of these results are doubtful; see the notes after them.", "values": {"refractive_index_at_long_wavelengths": 3.46, "electronic_permittivity": 12.0, "refractive_index_at_589_nm": 4.03, "refractive_index_at_589_nm_by_polarisation": {"across c": 4.0, "along c": 4.09}, "birefringence_at_long_wavelengths": 0.232, "birefringence_at_589_nm": 0.089, "abbe_number": null, "onset_of_direct_absorption_at_1_per_μm_eV": 0.87, "onset_above_band_gap_eV": 0.48, "onset_of_direct_absorption_at_10_per_μm_eV": 2.27, "direct_absorption_at_589_nm_per_μm": 6.9, "efficiency_of_an_ideal_solar_cell_0.5_μm_thick_by_direct_absorption_percent": 7.5}, "structure": {"cell": {"a": 3.988, "c": 24.962}, "sites": [["Ca", "3a", 0, 0, 0], ["Ga", "6c", 0, 0, 0.4513], ["As", "6c", 0, 0, 0.2563]], "relaxed_in": "r²SCAN", "starting_structure": "a calculated one from the Materials Project"}, "ground_state": {"method": "r²SCAN", "program": "dft", "energy_above_hull_meV_per_atom": 0, "magnetic_order": "none"}, "notes_on_the_results": {"notes": ["Every transition is moved up by 0.23 eV, which makes the least direct gap 0.45 eV, as in HSE06. The band gap in HSE06 is 0.40 eV, and without phonons nothing is absorbed between the two.", "The transition across r²SCAN's least direct gap, at the zone-boundary point k = (0, 0, 1.5), is allowed: its Kane energy 2|p|²/m is 2.6 eV, as a mean over polarisations (0.00 across c and 7.7 along c).", "Direct absorption that is under 1 per μm, but can still matter in a thick piece, begins at the least direct gap of 0.45 eV.", "Some polarisation reaches 1 per μm at 0.47 eV, and at 1.38 eV all of them do, a spread of 0.91 eV. By axis, it is first reached at 1.38 eV across c and 0.47 eV along c.", "Up to 7 eV, the mean ε₂, smoothed, has a peak of 21 at 4.3 eV.", "Light of 589 nm lies above the direct gap, so the index there is the real part of a complex one, which we haven't tested and which can change fast with the wavelength. The mean index rises by 0.4335 from 656 to 486 nm, for an Abbe number of 7.0, which doesn't count, since the crystal absorbs at or near those wavelengths.", "Sunlight (AM1.5G) offers 67.0 mA/cm² above the band gap of 0.40 eV, of which a film 500 nm thick on a mirror, with no reflection at its front, absorbs 54.7. With only the radiative loss of a perfect absorber with that gap, a film's efficiency would be 7.5%. That is as uncertain as the absorption near the edge.", "The shift exceeds the gap that it corrects, so the strength of the absorption near the edge is uncertain.", "The onsets share the error of HSE06's gap. In our tests on 27 semiconductors to which it gave under 1 eV, HSE06 missed the measured gap by 0.2 eV on average.", "The remaining notes are on the crystal's structure and ground state.", "In r²SCAN, a gap as narrow as this crystal's is often half the real one, or less."]}, "run_times": {"this_property": ["HSE06 single point with band energies, 2 runs (5 atoms, 196 k-points, bands at 3 k-points): 42 to 53 s each on 16 vCPUs.", "r²SCAN single point with independent-particle optics, 2 runs (5 atoms, 338 k-points): 9 s (1 k-point for the optics, 12 empty bands) and 15 min (28 empty bands) on 4 vCPUs (Intel Xeon).", "Together these used 85 vCPU-minutes."]}}